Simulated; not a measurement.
{"formula": "YbMgF4", "space_group": "C2/c", "property": "orbital make-up of the electronic states", "method": {"name": "r²SCAN, with Löwdin's projections of the states", "program": "our DFT code", "known_error": "In our tests on 61 crystals, our DFT code and VASP agreed within 0.05 eV on a centre and 1 point on a share nine times in ten, but another choice of orbitals often changes a share by 10 to 60% of itself, and typically moves a centre by 0.1 eV, or by 0.3 for an early metal's d and 0.7 for a metal's p."}, "notes": ["Our DFT code projects the states on free atoms' orbitals, made orthogonal by Löwdin's method, and our own script averages over energy, so counts and shares are approximate.", "A shell's centre is the mean energy of the middle 80% of its filled states, over all its element's atoms, and its marks are the means around their 10% and 90% points. Its count includes its share of the bonds, so a formally empty shell has one too.", "Energies are from the Fermi level, and states are counted down to −12 eV. A shell may have gaps between its marks, so its centre is a mean and needn't be a level. Weight in a distant band can pull a mark far out, and the centre too.", "Densities of states are of both spins, and are converged to about 5%, except beside narrow peaks and in dips. Those at the Fermi level are averaged over about 0.1 eV, so beside a steep edge they take in its tail.", "Most metals' empty p shells aren't projected on, so their neighbours' counts and shares take in part of that weight.", "The d shell of Yb is wide enough to take in part of the neighbours' states, so its weight in the filled states and at the Fermi level can be too high.", "These states are calculated without spin–orbit coupling, which would split Yb 4f.", "The remaining notes are on the crystal's structure and ground state.", "r²SCAN binds trivalent Yb too weakly, by about 0.6 eV for each Yb atom beyond its usual error, and divalent YbCl₂ by 0.4, in our tests against measurement."], "caution": "Some of these results are doubtful; see the notes after them.", "values": {"filled_shells": {"Yb 5d": {"electrons_per_atom": 0.7, "centre_eV": -9.46, "lower_mark_eV": -10.6, "upper_mark_eV": -7.4}, "Yb 4f": {"electrons_per_atom": 13.9, "centre_eV": -0.07, "lower_mark_eV": -0.1, "upper_mark_eV": 0.0}, "F 2p": {"electrons_per_atom": 5.7, "centre_eV": -9.01, "lower_mark_eV": -10.3, "upper_mark_eV": -8.0}}, "states_at_the_fermi_level_per_eV_per_atom": 0.25, "mean_states_per_eV_per_atom_in_ranges_from_the_fermi_level": {"−1.5 to 0 eV": 1.56, "−0.3 to 0 eV": 7.78, "0 to 0.3 eV": 0.032, "0 to 1.5 eV": 0.054}, "shares_at_the_fermi_level_percent": {"Yb 4f": 99}, "states_at_the_fermi_level_per_eV_per_atom_of_its_element": {"Yb 5d": 0.003, "Yb 4f": 1.49, "F 2p": 0.002}}, "structure": {"cell": {"a": 6.99, "b": 10.972, "c": 5.112, "beta": 129.05}, "sites": [["Yb", "4e", 0, 0.1363, 0.25], ["Mg", "4e", 0, 0.5873, 0.25], ["F", "8f", 0.1462, 0.2917, 0.6489], ["F", "8f", 0.2321, 0.471, 0.229]], "relaxed_in": "r²SCAN", "starting_structure": "a calculated one from the Alexandria database"}, "ground_state": {"method": "r²SCAN", "program": "our DFT code", "energy_above_hull_meV_per_atom": 42, "magnetic_order": "none"}, "notes_on_the_results": {"notes": ["What a shell has below the lowest energy that is counted, as in the 2s bands of N, O and F, is left out, so its count can be short. That limit may run through a band here, so the marks and centres of F 2p may depend on it.", "Averaged over about 0.1 eV, the curve that gives the ranges' means has 7.710 at its own Fermi level, so the figures at the Fermi level depend much on how the states are smeared and sampled.", "Within 1.5 eV of the Fermi level the density of states, per eV and atom and averaged over about 0.1 eV, is highest (10.95) at −0.05 eV. It stays above half of that from −0.18 to +0.03 eV. Unaveraged, it is under 0.002, as in a gap or a very light band, from about −7.70 to −0.30 eV.", "The remaining notes are on the crystal's structure and ground state.", "r²SCAN puts ytterbium's filled 4f states too high, which often closes a gap. In that functional the crystal's electrons nearly fill whole bands, so the real one may well be a semiconductor."]}, "run_times": {"this_property": ["Our DFT code, r²SCAN single point with density of states (12 atoms, 8×8×8 k-mesh, 14×14×14 k-mesh for the density of states): 25 s on 16 vCPUs (AMD EPYC)."]}}